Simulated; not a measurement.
{"formula": "Pd2Al", "space_group": "Pnma", "property": "an error bar on a formation energy", "method": {"name": "BEEF-vdW's ensemble, starting from the crystal as relaxed in r²SCAN", "program": "VASP 6.6.1", "settings": {"compare": "elements"}, "run_in": "BEEF-vdW", "as_run": ["Energies in BEEF-vdW, by VASP. Each spread is one standard deviation over its ensemble of functionals, with the structures and densities held.", "The crystal was relaxed again in BEEF-vdW, without spin, as its ground state had no moments, and its volume grew by 4.6%."], "by_quantity": ["formation energy: BEEF-vdW, with its ensemble's spread"], "in_general": "The crystal, its elements and competing phases are relaxed in BEEF-vdW, which has an ensemble of variants (Wellendorff et al., 2012). All variants are GGAs with the same dispersion, so their spread misses shared errors. Of our 124 nonmagnetic compounds, 65% had a measured enthalpy within one spread. BEEF-vdW's formation enthalpies averaged 0.18 eV per atom too shallow for insulators, 0.12 for carbides, nitrides and borides, and about right for intermetallics. VASP gives the energies, their parts, forces and stresses, and ASE makes the ensemble's members from the parts. Our own scripts step the structures to their minima, take differences between phases, and work out the members' spread and shares."}, "notes": ["Energies in BEEF-vdW, by VASP. Each spread is one standard deviation over its ensemble of functionals, with the structures and densities held.", "It wasn't set against any competing phase."], "values": {"formation_energy_in_BEEF-vdW_in_eV_per_atom": -0.79, "spread_of_the_formation_energy_over_BEEF-vdW's_ensemble_in_eV_per_atom": 0.078}, "structure": {"cell": {"a": 5.422, "b": 4.068, "c": 7.8}, "sites": [["Pd", "4c", 0.0425, 0.25, 0.2114], ["Pd", "4c", 0.1647, 0.25, 0.5667], ["Al", "4c", 0.1949, 0.25, 0.8951]], "relaxed_in": "r²SCAN", "starting_structure": "a calculated one from the Materials Project"}, "notes_on_the_results": {"notes": ["The crystal was relaxed again in BEEF-vdW, without spin, as its ground state had no moments, and its volume grew by 4.6%.", "Formation energy: −0.790 eV per atom, with a spread of 0.078, from fcc Pd (space group Fm-3m, ferromagnetic in BEEF-vdW, unlike the real metal) and fcc Al (space group Fm-3m)."], "on_the_method": {"uncertainty_of_the_calculation": {"formation energy": "0.08 eV per atom"}}}, "run_times": {"this_calculation": ["VASP, BEEF-vdW single point, 2 runs (12 atoms): 50 s (36 k-points, light settings) and 3.7 min (240 k-points) on 16 vCPUs (AMD EPYC).", "The learned potential PET-OMat, finite-difference Hessian to precondition DFT's relaxation, 2 runs (12 atoms): 8 to 10 s each on 4 vCPUs (AMD EPYC).", "VASP, BEEF-vdW relaxation, 2 runs (12 atoms): 7.2 min (120 k-points, 4 steps) and 10 min (240 k-points, 3 steps) on 16 vCPUs (AMD EPYC).", "VASP, BEEF-vdW single point with its error ensemble, 3 runs: from 16 s (1 atom, 19×19×19 k-mesh) to 3.1 min (12 atoms, 240 k-points) on 16 vCPUs (AMD EPYC), summing to 4.2 min.", "Together these used 7.0 vCPU-hours."]}}